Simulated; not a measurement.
{"formula": "Ba3MgTa2O9", "space_group": "P-3m1", "property": "the electronic and static permittivities, Born charges and optical vibrations at Γ", "method": {"name": "the dielectric response, starting from the crystal as relaxed in HSE06", "program": "our DFT code", "run_in": "HSE06", "as_run": ["Our DFT code calculated the response to a field and the vibrations at Γ by perturbation theory in HSE06, for the relaxed crystal. The force constants come from a coarser k-mesh than usual, and are corrected by the change that r²SCAN shows between the two."], "by_quantity": ["birefringence: HSE06, of the electrons alone, at long wavelengths; in size", "refractive index: HSE06, of the electrons alone, at long wavelengths"], "in_general": "Perturbation theory gives the electronic permittivity and, except in most magnets, the Born charges. Where it can't take the ground state's functional, another stands in. Harmonic vibrations give the ions' part. Against measurements, r²SCAN's electronic permittivity was typically 5% off (HSE06's 2%), at worst 31% high or 66% low, and the top frequency 3%. Across 120 crystals, r²SCAN's static permittivity was typically 4% off below 20, and 21% above. Our DFT code gives the electrons' response and force constants. A repeat uses VASP. Our own scripts take slopes where runs give only forces or Berry phases, impose symmetry and sum rules, find the modes, and apply Gonze and Lee's formulas."}, "notes": ["Our DFT code calculated the response to a field and the vibrations at Γ by perturbation theory in HSE06, for the relaxed crystal. The force constants come from a coarser k-mesh than usual, and are corrected by the change that r²SCAN shows between the two."], "values": {"electronic_permittivity": 4.06, "static_permittivity": 29.0, "refractive_index": 2.014, "birefringence": 0.02, "lowest_optical_vibration_at_Γ_in_cm⁻¹": 97, "highest_vibration_at_Γ_without_the_longitudinal_shift_in_cm⁻¹": 826, "highest_vibration_at_Γ_with_the_longitudinal_shift_in_cm⁻¹": 828}, "structure": {"cell": {"a": 5.773, "c": 7.095}, "sites": [["Ba", "1a", 0, 0, 0], ["Ba", "2d", "1/3", "2/3", 0.3365], ["Mg", "1b", 0, 0, 0.5], ["Ta", "2d", "1/3", "2/3", 0.8232], ["O", "3e", 0.5, 0, 0], ["O", "6i", 0.1723, 0.8277, 0.6758]], "relaxed_in": "HSE06", "starting_structure": "a measured one from the Crystallography Open Database"}, "notes_on_the_results": {"notes": ["Electronic permittivity ε∞, with the ions held: 4.08 in the plane of a and b and 4.00 along c, with a mean of 4.06. Well below the gap and above the vibrations, the mean gives a refractive index of 2.014, and the birefringence is 0.020, with the lower index for a field along c.", "Born charges in e, as means over directions: Ba1 +2.74 (principal values +2.20, +3.02 and +3.02), Ba2 +2.78, Mg +2.70, Ta +6.28, O1 −2.84 (principal values −4.83, −1.87 and −1.81), O2 −2.51 (principal values −3.55, −2.00 and −1.98).", "Static permittivity, with the ions free and the cell held: 31.6 in the plane of a and b and 24.0 along c, with a mean of 29.0. Of the 25.0 that the ions add to the mean, 11.2 comes from the vibration at 212 cm⁻¹ (kinetic energy 73% O and 26% Ta), 4.84 from that at 129 cm⁻¹ (63% Ba, 20% Ta and 16% O) and 3.57 from that at 268 cm⁻¹ (58% O, 24% Mg and 17% Ta). The lowest vibration that adds 0.1 or more is at 97 cm⁻¹ (92% Ba), and adds 0.10. The polar vibrations' mean frequency, weighted by what each adds and taken over inverse squares, is 175 cm⁻¹.", "Optical vibrations at Γ, without the longitudinal shift, run from 97 to 826 cm⁻¹, and number 42. The lowest one's kinetic energy is 92% Ba, and the highest one's 100% O. With the field that a long polar wave brings, the highest frequency in any direction is 828 cm⁻¹."]}, "run_times": {"this_calculation": ["Our DFT code, HSE06 DFPT Γ-point phonons with their ground state (15 atoms, 18 k-points): 7.1 min on 16 vCPUs (AMD EPYC).", "Our DFT code, r²SCAN DFPT Γ-point phonons with their ground state (15 atoms, 18 k-points): 2.0 min on 4 vCPUs (AMD EPYC).", "Our DFT code, r²SCAN DFPT Γ-point phonons with their ground state (15 atoms, 4×4×4 k-mesh): 2.9 min on 16 vCPUs (AMD EPYC).", "Our DFT code, HSE06 single point (15 atoms, 18 k-points): 13 s on 16 vCPUs (AMD EPYC).", "Our DFT code, HSE06 DFPT permittivity and Born charges with their ground state (15 atoms, 18 k-points, 32-point k-mesh for the field's response in a reduced basis, 2×2×2 k-mesh for the exact exchange in that response): 14 min on 16 vCPUs (AMD EPYC).", "Together these used 6.6 vCPU-hours."]}}